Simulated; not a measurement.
{"material": "amorphous SiO₂/largely crystalline HfO₂ with an oxide layer of 50% Sn and 50% Sr", "family": "dipole layers between amorphous silica and largely crystalline hafnia", "design": {"dopant": "Sr", "codopant": "Sn", "share": 50}, "added_cations_1e14_per_cm2": {"Sn": 3.63, "Sr": 3.63}, "method": "Learned potentials made this structure. NEP89 quenched the two films, and PET-MAD relaxed them, and then, with every mass set to 25 u, melted the middle of the stack at 5000 K, held it at 3200 K for 4.5 ps, cooled it to 1400 K in 9 ps and then to 100 K, and relaxed it. r²SCAN at 500 eV (PAW, Γ point, dipole correction) then relaxed it for up to 12 steps, towards 0.12 eV/Å. Atoms tagged 0 stayed where the potentials put them, and those tagged 2 moved as one body. The undoped stacks' and crystalline oxides' values were calculated beforehand in the DFT code, with the same PAW files. A threshold shift is the vacuum step of a blank, which is the same stack with a layer of HfO₂, less this stack's.", "check_against_measurements": "This method missed its check: for six elements, differences between mean shifts were 0.32 V off, where 0.25 was allowed and predicting no change gives 0.44. That supports a large change's direction, and not its size. The other quantities are unchecked. No measured shift was compared for Sn. Measured with Sr alone, in other stacks: the most negative of five caps of unknown dose (Kirsch et al., Applied Physics Letters, 2008), whose shifts were 0.25 to 0.6 V in size (Sivasubramani et al., VLSI Symposium 2007).", "limits": "There is no silicon channel, gate metal or fixed charge, and the layer was put at the interface by hand. The potentials have no explicit long-range electrostatics. PET-MAD's energies favour large dipoles more than r²SCAN's do, so it probably exaggerates differences between layers. The slab's free faces can set its gap. The melt's height is fixed by an assumed volume for each oxide, which the added thickness mostly repeats.", "note": "This is one small glass. Its step scatters from glass to glass by 0.6 to 1.2 V, depending on the layer, so only the mean of many is a prediction. A state's shares are as the DFT code divides it among the atoms, and another division would give other shares.", "zero_of_the_shifts": "The blank only adds HfO₂ to HfO₂, which should shift nothing, yet its vacuum step lies 0.26 ± 0.05 V from that of the stack with no layer, for an unknown cause. So the zero of these shifts is unsure by about that much, and those from the blank were mostly more negative than the measured ones.", "threshold_shift_of_all_cells_V": {"mean": -0.624, "standard_error": 0.077, "cells": 123, "mean_from_the_stack_with_no_layer": -0.378}, "r2SCAN": {"vacuum_step_hafnia_less_silica_eV": -1.937, "slab_gap_eV": 0.614, "highest_filled_state_shares": {"O": 0.5, "Si": 0.03, "Hf": 0.0, "Sn": 0.46, "Sr": 0.01}, "lowest_empty_state_shares": {"O": 0.94, "Si": 0.04, "Hf": 0.0, "Sn": 0.0, "Sr": 0.02}, "threshold_shift_V": 0.079, "largest_force_left_eV_per_angstrom": 2.757, "dopants": {"Sn": {"effective_coordination_number": 4.81, "oxygen_bond_angstrom": 2.061, "share_of_its_oxygens_on_Si": 0.6, "share_of_its_oxygens_on_Hf": 0.45}, "Sr": {"effective_coordination_number": 6.05, "oxygen_bond_angstrom": 2.575, "share_of_its_oxygens_on_Si": 0.84, "share_of_its_oxygens_on_Hf": 0.32}}, "Si_O_Si_bridges": 36, "oxygens_on_one_Si": 24, "O_O_bonds": 1}, "structure_from_the_learned_potentials": {"cell_angstrom": [10.5, 10.5, 29.0], "elements": "O O Si O Si O O O O O Si Si O O O O O O O Si O O Si O O O O O Si O O O O Si O Si O Si O O Si O O O Si O O O Si O Si Si Si Si Si O O O O O O O O O Si Si Si Si O Si O Si Hf O O O Hf Hf O O O O O O Hf Hf O O O O O O O O O O O O O O O Hf Hf O O Hf Hf O O Hf Hf O O O Hf O O Hf Hf Hf O Hf O O O O O Hf O O Hf Hf O Hf O O O O Hf Hf O O Hf Hf O Sn Sr Sr Sn O O O O Sn O O O O Sr Sn O O O Sr", "tags": "00010011011110000011101100110101000001010110010010111111110011111000000011221221212122212111122122222211211112222122112211212112221121111212111211111111111111111111", "positions_angstrom": [[3.497, 2.172, 6.139], [4.709, 10.22, 8.466], [0.591, 2.062, 8.5], [7.401, 2.555, 9.203], [2.102, 1.363, 6.149], [1.678, 7.81, 5.041], [0.661, 1.836, 10.062], [1.994, 3.681, 11.11], [9.574, 1.588, 8.157], [8.537, 0.545, 10.468], [7.34, 4.121, 9.497], [8.044, 5.919, 14.242], [6.497, 4.604, 10.811], [1.025, 2.388, 5.483], [9.637, 4.157, 6.232], [4.038, 8.484, 5.693], [7.383, 0.137, 8.108], [5.687, 0.768, 6.299], [5.108, 7.4, 10.634], [1.729, 5.228, 10.776], [0.487, 5.832, 9.921], [10.448, 8.305, 8.774], [4.6, 1.054, 9.486], [8.842, 4.663, 9.707], [1.365, 6.654, 7.421], [8.922, 6.267, 7.852], [8.475, 7.124, 10.386], [2.477, 8.079, 9.701], [2.509, 8.99, 5.799], [3.718, 8.917, 15.35], [2.26, 10.498, 5.274], [2.687, 0.816, 14.773], [4.19, 7.248, 8.069], [8.236, 1.189, 8.976], [9.948, 6.637, 5.506], [6.011, 10.142, 7.44], [7.526, 5.428, 5.812], [3.826, 7.119, 9.652], [5.747, 3.474, 6.213], [3.174, 1.436, 10.114], [4.978, 2.168, 6.753], [7.592, 4.653, 15.109], [9.363, 5.428, 13.303], [4.911, 2.234, 8.396], [9.001, 5.64, 6.36], [6.713, 9.572, 15.431], [5.216, 6.1, 6.173], [1.629, 1.094, 7.697], [1.96, 2.043, 11.044], [0.963, 3.523, 7.86], [0.179, 6.39, 13.177], [9.45, 6.203, 9.393], [1.99, 2.192, 15.279], [2.968, 4.619, 16.706], [7.739, 0.257, 14.989], [3.235, 3.269, 15.803], [0.813, 6.647, 14.659], [1.427, 5.05, 16.961], [6.573, 4.87, 8.266], [2.074, 9.091, 7.351], [7.106, 1.072, 13.689], [5.634, 0.921, 10.713], [1.699, 1.096, 12.249], [10.109, 7.89, 12.822], [2.389, 9.717, 14.714], [6.244, 4.941, 6.659], [4.938, 7.596, 6.701], [1.471, 7.997, 8.347], [6.199, 8.6, 6.973], [1.042, 6.544, 5.822], [1.518, 5.007, 5.538], [0.704, 3.779, 6.258], [9.796, 9.023, 19.755], [8.582, 7.107, 15.26], [6.318, 6.514, 22.144], [9.818, 3.991, 21.954], [7.985, 6.414, 18.571], [8.068, 5.398, 22.436], [8.064, 9.277, 23.89], [6.245, 2.355, 18.269], [6.318, 3.989, 21.952], [8.039, 5.194, 20.292], [2.818, 6.513, 22.146], [7.99, 7.833, 19.997], [4.567, 5.399, 22.436], [1.066, 0.151, 22.422], [8.071, 6.838, 23.956], [4.61, 7.737, 20.09], [9.817, 1.27, 22.136], [9.707, 10.377, 18.271], [1.109, 9.335, 15.705], [9.634, 2.438, 18.209], [4.599, 5.126, 20.314], [4.565, 9.278, 23.894], [4.568, 6.838, 23.959], [9.553, 5.085, 18.244], [6.315, 9.242, 21.94], [4.566, 4.024, 23.905], [9.818, 6.516, 22.134], [4.566, 1.583, 23.951], [9.818, 9.244, 21.938], [6.318, 7.988, 23.527], [4.609, 6.26, 18.555], [4.63, 10.346, 20.348], [2.818, 9.239, 21.94], [5.161, 9.453, 16.61], [9.693, 3.762, 19.807], [0.904, 2.629, 20.006], [4.631, 2.546, 20.218], [1.066, 5.399, 22.435], [9.818, 7.986, 23.521], [1.068, 4.025, 23.907], [1.067, 1.582, 23.953], [7.908, 1.312, 16.258], [2.818, 7.988, 23.527], [2.817, 1.265, 22.135], [8.051, 10.394, 20.266], [2.846, 8.783, 19.794], [9.818, 2.732, 23.534], [6.317, 2.731, 23.532], [6.386, 10.241, 18.319], [8.001, 1.158, 18.474], [8.066, 4.024, 23.908], [0.97, 7.848, 19.991], [2.816, 3.989, 21.951], [4.804, 0.875, 16.613], [9.72, 7.583, 18.171], [4.566, 0.149, 22.42], [1.063, 6.837, 23.956], [6.317, 1.266, 22.138], [6.281, 3.729, 19.84], [2.835, 3.457, 19.926], [8.067, 1.582, 23.955], [0.808, 1.224, 18.48], [1.057, 5.12, 20.146], [2.751, 7.098, 18.438], [4.022, 5.783, 16.296], [1.066, 9.277, 23.893], [0.841, 6.343, 18.528], [8.067, 0.152, 22.421], [6.381, 5.09, 18.293], [6.134, 7.649, 18.019], [6.267, 8.946, 19.857], [2.817, 2.731, 23.53], [2.782, 1.788, 18.711], [10.083, 8.41, 14.847], [5.932, 2.933, 15.765], [0.681, 9.595, 11.312], [6.81, 6.498, 11.235], [1.123, 10.331, 20.117], [2.192, 8.968, 13.31], [9.132, 10.1, 14.505], [1.139, 1.801, 16.621], [4.614, 1.052, 18.652], [3.167, 5.712, 10.166], [3.61, 9.654, 18.173], [1.464, 5.921, 12.269], [6.87, 6.49, 13.203], [3.235, 6.864, 14.082], [7.051, 0.006, 11.811], [1.057, 3.099, 14.394], [3.516, 4.359, 18.244], [8.007, 2.604, 20.061], [9.862, 3.679, 15.894]]}, "structure_after_r2SCAN": {"cell_angstrom": [10.5, 10.5, 29.0], "elements": "O O Si O Si O O O O O Si Si O O O O O O O Si O O Si O O O O O Si O O O O Si O Si O Si O O Si O O O Si O O O Si O Si Si Si Si Si O O O O O O O O O Si Si Si Si O Si O Si Hf O O O Hf Hf O O O O O O Hf Hf O O O O O O O O O O O O O O O Hf Hf O O Hf Hf O O Hf Hf O O O Hf O O Hf Hf Hf O Hf O O O O O Hf O O Hf Hf O Hf O O O O Hf Hf O O Hf Hf O Sn Sr Sr Sn O O O O Sn O O O O Sr Sn O O O Sr", "tags": "00010011011110000011101100110101000001010110010010111111110011111000000011221221212122212111122122222211211112222122112211212112221121111212111211111111111111111111", "positions_angstrom": [[3.497, 2.172, 6.139], [4.709, 10.22, 8.466], [0.591, 2.062, 8.5], [7.512, 2.616, 9.29], [2.102, 1.363, 6.149], [1.678, 7.81, 5.041], [0.717, 1.678, 10.043], [1.918, 3.746, 10.855], [9.574, 1.588, 8.157], [8.619, 0.433, 10.374], [7.358, 4.192, 9.533], [8.44, 5.98, 13.995], [6.423, 4.678, 10.809], [1.025, 2.388, 5.483], [9.637, 4.157, 6.232], [4.038, 8.484, 5.693], [7.383, 0.137, 8.108], [5.687, 0.768, 6.299], [5.069, 7.396, 10.72], [1.78, 5.318, 10.61], [0.5, 5.944, 9.868], [10.448, 8.305, 8.774], [4.609, 1.052, 9.485], [8.77, 4.93, 9.868], [1.365, 6.654, 7.421], [8.922, 6.267, 7.852], [8.495, 7.425, 10.284], [2.466, 8.068, 9.688], [2.509, 8.99, 5.799], [4.316, 8.922, 14.416], [2.26, 10.498, 5.274], [3.482, 0.797, 13.959], [4.19, 7.248, 8.069], [8.236, 1.189, 8.976], [9.948, 6.637, 5.506], [6.011, 10.142, 7.44], [7.526, 5.428, 5.812], [3.841, 7.151, 9.628], [5.747, 3.474, 6.213], [3.247, 1.45, 10.299], [4.978, 2.168, 6.753], [8.107, 4.632, 14.762], [9.822, 5.507, 13.135], [4.911, 2.234, 8.396], [9.001, 5.64, 6.36], [7.337, 9.628, 14.641], [5.216, 6.1, 6.173], [1.629, 1.094, 7.697], [1.962, 2.161, 10.984], [0.963, 3.523, 7.86], [0.54, 6.6, 13.038], [9.488, 6.439, 9.355], [2.706, 2.119, 14.408], [3.596, 4.675, 15.695], [8.339, 0.362, 14.339], [3.79, 3.34, 14.731], [1.247, 6.86, 14.48], [2.034, 4.878, 16.032], [6.573, 4.87, 8.266], [2.074, 9.091, 7.351], [7.659, 1.169, 13.08], [5.716, 0.962, 10.633], [1.471, 1.471, 12.382], [10.316, 8.001, 12.739], [2.913, 9.746, 14.009], [6.244, 4.941, 6.659], [4.938, 7.596, 6.701], [1.471, 7.997, 8.347], [6.199, 8.6, 6.973], [1.042, 6.544, 5.822], [1.518, 5.007, 5.538], [0.704, 3.779, 6.258], [10.406, 9.161, 18.702], [8.895, 7.112, 15.121], [6.928, 6.657, 21.1], [10.428, 4.134, 20.91], [8.593, 6.565, 17.264], [8.678, 5.542, 21.392], [8.674, 9.421, 22.845], [6.832, 2.539, 17.301], [6.928, 4.132, 20.908], [8.671, 5.364, 19.194], [3.428, 6.656, 21.101], [8.625, 7.965, 18.665], [5.177, 5.542, 21.392], [1.676, 0.294, 21.377], [8.681, 6.982, 22.912], [5.195, 7.869, 19.069], [10.427, 1.413, 21.092], [10.299, 10.558, 17.267], [1.771, 9.534, 15.182], [10.262, 2.603, 17.258], [5.161, 5.272, 19.28], [5.175, 9.422, 22.849], [5.178, 6.981, 22.915], [10.186, 5.296, 17.171], [6.925, 9.385, 20.896], [5.176, 4.168, 22.861], [10.428, 6.659, 21.09], [5.176, 1.726, 22.906], [10.428, 9.388, 20.894], [6.928, 8.131, 22.482], [5.197, 6.423, 17.541], [5.217, 10.474, 19.313], [3.428, 9.382, 20.895], [5.708, 9.472, 15.759], [10.3, 3.96, 18.8], [1.513, 2.757, 19.053], [5.206, 2.707, 19.212], [1.677, 5.542, 21.39], [10.428, 8.13, 22.477], [1.678, 4.168, 22.862], [1.677, 1.725, 22.908], [8.518, 1.489, 15.502], [3.428, 8.131, 22.482], [3.427, 1.409, 21.09], [8.677, 10.495, 19.262], [3.414, 8.893, 18.785], [10.428, 2.875, 22.49], [6.927, 2.875, 22.488], [6.983, 10.413, 17.372], [8.585, 1.333, 17.594], [8.676, 4.168, 22.864], [1.532, 7.926, 18.924], [3.426, 4.132, 20.906], [5.404, 0.937, 15.688], [10.489, 7.89, 16.871], [5.176, 0.293, 21.376], [1.673, 6.981, 22.912], [6.927, 1.409, 21.094], [6.882, 3.934, 18.824], [3.424, 3.65, 18.897], [8.677, 1.726, 22.91], [1.426, 1.369, 17.546], [1.711, 5.254, 19.034], [3.346, 7.22, 17.33], [4.533, 5.851, 15.133], [1.676, 9.421, 22.848], [1.473, 6.484, 17.402], [8.677, 0.296, 21.376], [6.965, 5.349, 17.306], [6.52, 7.91, 16.859], [6.867, 9.063, 18.847], [3.427, 2.875, 22.486], [3.369, 2.003, 17.626], [10.539, 8.539, 14.872], [6.436, 2.923, 14.822], [0.262, 9.775, 11.128], [6.922, 6.568, 11.082], [1.744, 10.441, 19.073], [2.442, 9.162, 12.578], [9.789, 10.196, 14.003], [1.668, 1.906, 15.598], [5.198, 1.229, 17.693], [3.238, 5.682, 9.996], [4.111, 9.823, 17.183], [1.746, 6.043, 12.1], [7.228, 6.55, 13.026], [3.865, 7.042, 13.079], [7.069, -0.222, 11.6], [1.741, 2.811, 13.214], [4.287, 4.452, 17.16], [8.61, 2.781, 19.089], [10.362, 3.514, 15.008]]}, "run_times": ["melt and quench of 2 cells with the learned potential PET-MAD, 64 runs (164 atoms): 2,154 to 6,388 s each on 4 vCPUs (AMD EPYC, Intel Xeon).", "r²SCAN relaxation, 127 runs (164 atoms): 113 to 1,072 s each on 16 vCPUs (AMD EPYC, Intel Xeon).", "HSE06 single point, 3 runs (164 atoms): 432 to 1,224 s each on 16 vCPUs (AMD EPYC, Intel Xeon)."]}